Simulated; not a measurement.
{"formula": "Ba3SnS4", "space_group": "Pmm2", "property": "second-order optical susceptibility", "method": {"name": "r²SCAN perturbation theory to third order, for the electrons at low frequency with the ions held, on the structure from r²SCAN+rVV10", "program": "The DFT code, with our own scripts for the figures over directions", "known_error": "In our tests on CdTe, ZnGeP₂, GaAs and ZnO, whose gaps in r²SCAN are under 1.5 eV, the largest entries were 1.2, 1.2, 1.35 and 3.2 times those measured with infrared light (ZnO's by Zu et al., arXiv:2304.14532), and a smaller entry was far rougher."}, "notes": ["The response has local fields but no excitons, and keeps r²SCAN's own gap, which is about 1.4 eV on its k-mesh, though a mesh can miss the band edges.", "d is half of χ⁽²⁾, in Voigt's notation with x, y and z along a, b and c. Symmetry, and Kleinman's at low frequency, gives the entries that aren't listed, and all change sign in the inverted crystal.", "A powder's d is Kurtz and Perry's root mean square over orientations, which ignores phase matching. The largest d is a size, without its sign.", "Where a cation has a lone pair, as Pb, Bi and Sn can, r²SCAN can greatly overstate the polar distortion, as it did in PbTiO₃ and Sn₂P₂S₆.", "The values leave out spin–orbit coupling."], "caution": "The crystal's structure or ground state is in some doubt; see the notes after the results.", "structure": {"cell": {"a": 4.433, "b": 12.254, "c": 4.528}, "sites": [["Ba", "1a", 0, 0, 0], ["Ba", "2h", 0.5, 0.2626, 0.5027], ["Sn", "1b", 0, 0.5, 0.9447], ["S", "1c", 0.5, 0, 0.4981], ["S", "1d", 0.5, 0.5, 0.2713], ["S", "2g", 0, 0.2591, 1.0041]], "relaxed_in": "r²SCAN+rVV10", "starting_structure": "a calculated one from the Open Quantum Materials Database"}, "values": {"powder_d_pm_per_V": 103, "largest_d_with_pump_and_harmonic_polarised_alike_pm_per_V": 183, "light_polarised_for_that_d": "at θ = 54° from z and φ = 0° from x", "d_pm_per_V": {"d31": -155, "d33": -22.5, "d32": -0.07}, "refractive_indices_for_light_polarised": {"along a": 2.617, "along b": 2.404, "along c": 2.384}, "miller_ratio_pm_per_V": 0.774}, "ground_state": {"method": "r²SCAN+rVV10", "program": "dft", "energy_above_hull_meV_per_atom": 53, "magnetic_order": "none"}, "notes_on_the_results": {"notes": ["Miller's ratio is the powder's d over the cube of the mean linear susceptibility. The run bounds its own numerical error at 0.10 pm/V in an entry of d.", "The remaining notes are on the crystal's structure and ground state.", "Learned potentials relaxed some other structures of this formula and put them higher, and DFT didn't calculate them, so one may still be lower.", "At its size, the gap in r²SCAN+rVV10 is typically 20 to 40% too narrow, by our tests, and can be under half the real one."]}, "run_times": {"this_property": ["r²SCAN DFPT Raman tensors and χ⁽²⁾ with their ground state (8 atoms, 50 k-points, 440-point k-mesh for the density and further k-points of its own for the field's response): 9.3 min on 16 vCPUs (Intel Xeon)."]}}